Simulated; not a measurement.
{"series": "Wurtzites with 4 Ti on cation sites and 4 C on anion sites, in a cell of 48 formula units, stress-free", "what_changes": "the host", "about": "These values are gathered from the members' own records, and the series may have further members that aren't given here. A pair of members is compared in the methods that have both. The methods disagree on it if two put it in opposite orders, each by more than any stated margin, and it's otherwise too close to tell if one is within that margin. Signs are counted likewise. A percentage is null where the mean size is within the margin. Agreement between methods doesn't show that they're right.", "quantities": [{"quantity": "the rock salt phase's energy over the wurtzite phase's, in meV per formula unit", "methods_and_checks": ["DFT, from structures that the learned potential PET-MAD proposed. Each semilocal functional has its own relaxations, and any other method is a single point on those of r²SCAN+rVV10. Rock salt's cations are always quasi-random. The nearest checks against measurements follow, for r²SCAN+rVV10. The dopant's share past which rock salt is lower than wurtzite, against where it first appears in films: 33% off on 4 values (mark 25%). This missed our marks. It's 49% against 35 to 40% in AlScN, 37% against 58% in ZnMgO, and 19% against 30% in AlCrN."], "members": [{"member": "AlN", "r²SCAN+rVV10": 251.1, "r²SCAN": 293.4, "PBEsol": 156.0, "LDA": 140.7, "HSE06": 243.0}, {"member": "Al0.75Sc0.25N", "r²SCAN+rVV10": 118.1, "r²SCAN": 163.2, "PBEsol": 34.8, "LDA": 12.2, "HSE06": 124.9}, {"member": "Al0.67Sc0.33N", "note": "Its own record lists a doubt. In the r²SCAN+rVV10 relaxation's own k-point and electronic state, the rock salt phase lies at 62.3 meV per formula unit, and not 64.4.", "r²SCAN+rVV10": 64.4, "r²SCAN": 109.8, "PBEsol": -10.1, "LDA": -33.4, "HSE06": 74.9}], "agreement": {"margin": 2.0, "all methods": {"on_each_member's_sign": {"agree": 2, "disagree": 1}, "on_each_pair's_order": {"agree": 3, "disagree": 0}}, "r²SCAN against r²SCAN+rVV10": {"on_each_member's_sign": {"agree": 3, "disagree": 0}, "on_each_pair's_order": {"agree": 3, "disagree": 0}, "mean_difference": 44.3, "mean_absolute_difference_as_percent_of_the_mean_size": 30.6, "mean_absolute_difference_in_changes_between_members_as_percent_of_their_mean_size": 1.7}, "PBEsol against r²SCAN+rVV10": {"on_each_member's_sign": {"agree": 2, "disagree": 1}, "on_each_pair's_order": {"agree": 3, "disagree": 0}, "mean_difference": -84.3, "mean_absolute_difference_as_percent_of_the_mean_size": 58.3, "mean_absolute_difference_in_changes_between_members_as_percent_of_their_mean_size": 11.0}, "LDA against r²SCAN+rVV10": {"on_each_member's_sign": {"agree": 2, "disagree": 1}, "on_each_pair's_order": {"agree": 3, "disagree": 0}, "mean_difference": -105.0, "mean_absolute_difference_as_percent_of_the_mean_size": 72.4, "mean_absolute_difference_in_changes_between_members_as_percent_of_their_mean_size": 6.7}, "HSE06 against r²SCAN+rVV10": {"on_each_member's_sign": {"agree": 3, "disagree": 0}, "on_each_pair's_order": {"agree": 3, "disagree": 0}, "mean_difference": 3.07, "mean_absolute_difference_as_percent_of_the_mean_size": 5.9, "mean_absolute_difference_in_changes_between_members_as_percent_of_their_mean_size": 10.0}}}, {"quantity": "the wurtzite phase's gap, in eV", "methods_and_checks": ["DFT, from structures that the learned potential PET-MAD proposed. Each semilocal functional has its own relaxations, and any other method is a single point on those of r²SCAN+rVV10. The gap counts a defect's level. The nearest checks against measurements follow. The HSE06 gap, against AlScN, AlBN, AlYN and ZnMgO films: 12% off on 13 values (mark 10%); the changes are 39% off; 7 of 8 go the right way. This missed our marks."], "members": [{"member": "AlN", "r²SCAN+rVV10": 3.09, "r²SCAN": 3.1, "PBEsol": 2.71, "LDA": 2.72, "HSE06": 3.94}, {"member": "Al0.75Sc0.25N", "r²SCAN+rVV10": 2.69, "r²SCAN": 2.69, "PBEsol": 2.37, "LDA": 2.35, "HSE06": 3.44}, {"member": "Al0.67Sc0.33N", "r²SCAN+rVV10": 2.63, "r²SCAN": 2.63, "PBEsol": 2.32, "LDA": 2.26, "HSE06": 3.38}], "agreement": {"margin": 0.03, "all methods": {"on_each_member's_sign": {"agree": 3, "disagree": 0}, "on_each_pair's_order": {"agree": 3, "disagree": 0}}, "r²SCAN against r²SCAN+rVV10": {"on_each_member's_sign": {"agree": 3, "disagree": 0}, "on_each_pair's_order": {"agree": 3, "disagree": 0}, "mean_difference": 0.00333, "mean_absolute_difference_as_percent_of_the_mean_size": 0.1, "mean_absolute_difference_in_changes_between_members_as_percent_of_their_mean_size": 2.2}, "PBEsol against r²SCAN+rVV10": {"on_each_member's_sign": {"agree": 3, "disagree": 0}, "on_each_pair's_order": {"agree": 3, "disagree": 0}, "mean_difference": -0.337, "mean_absolute_difference_as_percent_of_the_mean_size": 12.0, "mean_absolute_difference_in_changes_between_members_as_percent_of_their_mean_size": 15.2}, "LDA against r²SCAN+rVV10": {"on_each_member's_sign": {"agree": 3, "disagree": 0}, "on_each_pair's_order": {"agree": 3, "disagree": 0}, "mean_difference": -0.36, "mean_absolute_difference_as_percent_of_the_mean_size": 12.8, "mean_absolute_difference_in_changes_between_members_as_percent_of_their_mean_size": 6.5}, "HSE06 against r²SCAN+rVV10": {"on_each_member's_sign": {"agree": 3, "disagree": 0}, "on_each_pair's_order": {"agree": 3, "disagree": 0}, "mean_difference": 0.783, "mean_absolute_difference_as_percent_of_the_mean_size": 27.9, "mean_absolute_difference_in_changes_between_members_as_percent_of_their_mean_size": 21.7}}}, {"quantity": "the barrier to uniform reversal by the layered hexagonal structure, in meV per formula unit", "methods_and_checks": ["DFT, from structures that the learned potential PET-MAD proposed. Each semilocal functional has its own relaxations, and any other method is a single point on those of r²SCAN+rVV10. A barrier is its top over the starting state, so it leaves out the larger climb from any lower structure on the way. Barriers have no measured values. The nearest checks against measurements follow, for r²SCAN+rVV10. The steepest slope of a uniform reversal's energy against its polarisation, in stress-free cells, against alloy films' coercive fields: 4.0 times as large on 9 values (mark 50%). This missed our marks. In clamped AlScN it's 6 times. Films switch by nuclei and moving walls. That slope's relative changes, against those of coercive fields: the changes are 39% off; 12 of 14 go the right way. This met our marks."], "members": [{"member": "AlN", "r²SCAN+rVV10": 173.3, "r²SCAN": 182.1, "PBEsol": 141.2, "LDA": 139.0, "HSE06": 171.8}, {"member": "Al0.75Sc0.25N", "r²SCAN+rVV10": 92.1, "r²SCAN": 101.2, "PBEsol": 61.1, "LDA": 55.1, "HSE06": 91.4}, {"member": "Al0.67Sc0.33N", "r²SCAN+rVV10": 64.0, "r²SCAN": 73.1, "PBEsol": 35.6, "LDA": 27.0, "HSE06": 63.7}], "agreement": {"margin": 2.0, "all methods": {"on_each_member's_sign": {"agree": 3, "disagree": 0}, "on_each_pair's_order": {"agree": 3, "disagree": 0}}, "r²SCAN against r²SCAN+rVV10": {"on_each_member's_sign": {"agree": 3, "disagree": 0}, "on_each_pair's_order": {"agree": 3, "disagree": 0}, "mean_difference": 9.0, "mean_absolute_difference_as_percent_of_the_mean_size": 8.2, "mean_absolute_difference_in_changes_between_members_as_percent_of_their_mean_size": 0.3}, "PBEsol against r²SCAN+rVV10": {"on_each_member's_sign": {"agree": 3, "disagree": 0}, "on_each_pair's_order": {"agree": 3, "disagree": 0}, "mean_difference": -30.5, "mean_absolute_difference_as_percent_of_the_mean_size": 27.8, "mean_absolute_difference_in_changes_between_members_as_percent_of_their_mean_size": 3.4}, "LDA against r²SCAN+rVV10": {"on_each_member's_sign": {"agree": 3, "disagree": 0}, "on_each_pair's_order": {"agree": 3, "disagree": 0}, "mean_difference": -36.1, "mean_absolute_difference_as_percent_of_the_mean_size": 32.9, "mean_absolute_difference_in_changes_between_members_as_percent_of_their_mean_size": 2.5}, "HSE06 against r²SCAN+rVV10": {"on_each_member's_sign": {"agree": 3, "disagree": 0}, "on_each_pair's_order": {"agree": 3, "disagree": 0}, "mean_difference": -0.833, "mean_absolute_difference_as_percent_of_the_mean_size": 0.8, "mean_absolute_difference_in_changes_between_members_as_percent_of_their_mean_size": 1.1}}}, {"quantity": "the barrier on the lowest free path found, in meV per formula unit", "methods_and_checks": ["DFT, from structures that the learned potential PET-MAD proposed. Each semilocal functional has its own relaxations, and any other method is a single point on those of r²SCAN+rVV10. A barrier is its top over the starting state, so it leaves out the larger climb from any lower structure on the way. On a free path the rows of atoms needn't reverse in step, so its barrier depends on the cell's size. The main method is r²SCAN+rVV10. The other methods have only the saddle that is highest in the main one. Barriers have no measured values. The nearest checks against measurements follow, for r²SCAN+rVV10. The steepest slope of a uniform reversal's energy against its polarisation, in stress-free cells, against alloy films' coercive fields: 4.0 times as large on 9 values (mark 50%). This missed our marks. In clamped AlScN it's 6 times. Films switch by nuclei and moving walls. That slope's relative changes, against those of coercive fields: the changes are 39% off; 12 of 14 go the right way. This met our marks."], "members": [{"member": "AlN", "r²SCAN+rVV10": 84.1, "r²SCAN": 80.9, "PBEsol": 81.6, "LDA": 84.6, "HSE06": 81.2}, {"member": "Al0.75Sc0.25N", "r²SCAN+rVV10": 66.7, "r²SCAN": 64.9, "PBEsol": 61.8, "HSE06": 64.1}, {"member": "Al0.67Sc0.33N", "note": "Its own record lists a doubt. In LDA no saddle was found near the free path's top, so it has no value there.", "r²SCAN+rVV10": 57.6, "r²SCAN": 66.4, "PBEsol": 26.1, "HSE06": 57.1}]}, {"quantity": "the polarisation that reverses by the layered hexagonal structure, in μC/cm²", "methods_and_checks": ["DFT, from structures that the learned potential PET-MAD proposed. Each semilocal functional has its own relaxations, and any other method is a single point on those of r²SCAN+rVV10. The nearest checks against measurements follow, for r²SCAN+rVV10. The polarisation, against the remanent one of AlScN, AlBN, AlYN, AlGdN, GaScN and ZnMgO films: 7% off on 15 values (mark 10%); the changes are 37% off; 6 of 6 go the right way. This met our marks."], "members": [{"member": "AlN", "r²SCAN+rVV10": 131.9, "r²SCAN": 131.9, "PBEsol": 130.5, "LDA": 132.4}, {"member": "Al0.75Sc0.25N", "r²SCAN+rVV10": 109.1, "r²SCAN": 110.1, "PBEsol": 105.9, "LDA": 105.9}, {"member": "Al0.67Sc0.33N", "r²SCAN+rVV10": 100.7, "r²SCAN": 102.5, "PBEsol": 94.5, "LDA": 90.0}], "agreement": {"margin": 0.3, "all methods": {"on_each_member's_sign": {"agree": 3, "disagree": 0}, "on_each_pair's_order": {"agree": 3, "disagree": 0}}, "r²SCAN against r²SCAN+rVV10": {"on_each_member's_sign": {"agree": 3, "disagree": 0}, "on_each_pair's_order": {"agree": 3, "disagree": 0}, "mean_difference": 0.933, "mean_absolute_difference_as_percent_of_the_mean_size": 0.8, "mean_absolute_difference_in_changes_between_members_as_percent_of_their_mean_size": 5.8}, "PBEsol against r²SCAN+rVV10": {"on_each_member's_sign": {"agree": 3, "disagree": 0}, "on_each_pair's_order": {"agree": 3, "disagree": 0}, "mean_difference": -3.6, "mean_absolute_difference_as_percent_of_the_mean_size": 3.2, "mean_absolute_difference_in_changes_between_members_as_percent_of_their_mean_size": 15.4}, "LDA against r²SCAN+rVV10": {"on_each_member's_sign": {"agree": 3, "disagree": 0}, "on_each_pair's_order": {"agree": 3, "disagree": 0}, "mean_difference": -4.47, "mean_absolute_difference_as_percent_of_the_mean_size": 4.2, "mean_absolute_difference_in_changes_between_members_as_percent_of_their_mean_size": 35.9}}}]}